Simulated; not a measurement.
{"formula": "La2Au3ZnAl4", "space_group": "P-4m2", "property": "relaxed structure and formation energy", "method": {"name": "r²SCAN", "program": "our DFT code", "known_error": "On alloys and other crystals with few anions or none in our tests, it missed measured formation enthalpies by 0.05 eV per atom and volumes by 1.5% on average. Its competing phases and elements may have used any of our builds. Put on one zero, their energies agreed within 0.13 meV per atom in nine of ten, but about one magnetic run in fifty ended in another state."}, "notes": ["A learned potential took the relaxation's first steps, and DFT finished it. No distortion of lower symmetry was looked for, except any that an order of spins or orbitals brings, so the crystal may be unstable against one.", "The values with spin–orbit coupling rest on a further run, with no atom moved. All the others leave it out. In our tests on six compounds, our DFT code and VASP differed by 0.01 eV per atom on average in the coupling's effect on the formation energy.", "The hull is built from a list of measured and predicted phases of these elements, in the same method. Most of those were relaxed by a learned potential and then loosely by DFT, which in a few left the potential's cell as it was.", "In our tests the cohesive energies of 22 transition metals missed by 0.4 eV per atom on average, and a compound carries its elements' errors in proportion.", "The states at the Fermi level are averaged over about 0.1 eV.", "A label such as Au1 counts that element's sites, in the structure's order.", "The formation energy is relative to double hcp La, fcc Au, hcp Zn and fcc Al.", "Our list of phases has no other structure of this formula, so none was compared."], "structure": {"cell": {"a": 4.412, "c": 10.576}, "sites": [["La", "2g", 0, 0.5, 0.247], ["Au", "1a", 0, 0, 0], ["Au", "2g", 0, 0.5, 0.6289], ["Zn", "1b", 0.5, 0.5, 0], ["Al", "1c", 0.5, 0.5, 0.5], ["Al", "1d", 0, 0, 0.5], ["Al", "2g", 0, 0.5, 0.869]], "relaxed_in": "r²SCAN", "before_relaxation": {"source": "a calculated one from the Alexandria database", "space_group": "P-4m2", "cell": {"a": 4.443, "c": 10.599}, "sites": [["La", "2g", 0, 0.5, 0.2455], ["Au", "1a", 0, 0, 0], ["Au", "2g", 0, 0.5, 0.6286], ["Zn", "1b", 0.5, 0.5, 0], ["Al", "1c", 0.5, 0.5, 0.5], ["Al", "1d", 0, 0, 0.5], ["Al", "2g", 0, 0.5, 0.8685]]}}, "values": {"formation_energy_eV_per_atom": -0.766, "energy_above_hull_meV_per_atom": 0, "cohesive_energy_eV_per_atom": 4.16, "band_gap_eV": 0.0, "states_at_fermi_level_per_eV_per_atom": 0.45, "unenhanced_sommerfeld_coefficient_mJ_per_K2_per_mol_of_atoms": 1.06, "density_g_per_cm3": 8.4, "volume_Å3_per_atom": 20.59, "magnetic_order": "none", "formation_energy_with_spin_orbit_eV_per_atom": -0.796, "band_gap_with_spin_orbit_eV": 0.0, "states_at_fermi_level_with_spin_orbit_per_eV_per_atom": 0.45, "dimensions_of_bonding": 3, "is_polar": false, "nearest_neighbours_Å": {"Au–Al": 2.54, "Zn–Al": 2.61, "La–Al": 3.35}, "neighbours": {"La": "8 Al (4 at 3.35 and 4 at 3.47 Å), 6 Au (4 at 3.38 and 2 at 3.42 Å) and 2 Zn at 3.42 Å", "Au1": "4 Al at 2.61 Å, 4 Zn at 3.12 Å and 4 La at 3.42 Å [distorted cuboctahedron]", "Au2": "5 Al (1 at 2.54 and 4 at 2.59 Å) and 4 La at 3.38 Å", "Zn": "4 Al at 2.61 Å, 4 Au at 3.12 Å and 4 La at 3.42 Å [distorted cuboctahedron]", "Al1 and Al2": "4 Au at 2.59 Å, 4 Al at 3.12 Å and 4 La at 3.47 Å", "Al3": "3 Au (1 at 2.54 and 2 at 2.61 Å), 2 Zn at 2.61 Å and 4 La at 3.35 Å"}, "lowest_mixture_of_other_formulas": [{"formula": "LaAu2Al2", "space_group": "P4/nmm", "share_of_atoms": 0.75, "formation_energy_eV_per_atom": -0.83, "structure_is_by_analogy": true}, {"formula": "LaZn2Al2", "space_group": "I4/mmm", "share_of_atoms": 0.25, "formation_energy_eV_per_atom": -0.507, "structure_is_from": "the Materials Project"}], "energy_above_that_mixture_meV_per_atom": -16}, "notes_on_the_results": {"notes": ["The relaxed crystal is itself among the listed phases, one from Alexandria.", "No lower state came from starting with parallel or opposed spins."]}, "run_times": {"relaxation_and_ground_state": ["The learned potential PET-MAD, first guess at the structure, which DFT may not use (10 atoms): 11 s on 4 vCPUs (AMD EPYC).", "Our DFT code, r²SCAN single point, 8 runs (10 atoms): from 11 s (192 k-points, light settings) to 38 s (192 k-points, spin-polarised, light settings) on 4 vCPUs (AMD EPYC), summing to 2.7 min.", "Our DFT code, r²SCAN single point, 4 runs (20 atoms, spin-polarised, light settings): from 18 s to 29 s (both of those: 96 k-points) on 16 vCPUs (AMD EPYC), summing to 83 s.", "Our DFT code, r²SCAN relaxation (10 atoms, 196 k-points, 4 steps): 10 s on 16 vCPUs (AMD EPYC).", "Our DFT code, r²SCAN single point with band energies (10 atoms, 256 k-points, bands at 121 k-points): 16 s on 16 vCPUs (AMD EPYC).", "Our DFT code, r²SCAN single point with density of states (10 atoms, 147 k-points, 1,176-point k-mesh for the density of states): 12 s on 16 vCPUs (AMD EPYC).", "Our DFT code, r²SCAN+SOC single point with density of states (10 atoms, 147 k-points, 1,176-point k-mesh for the density of states): 31 s on 16 vCPUs (AMD EPYC).", "Together these used 52 vCPU-minutes."]}}